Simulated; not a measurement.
{"formula": "K3Ca2HfO6", "space_group": "C2/m", "property": "magnetic ordering temperature, exchange couplings and magnons", "method": {"name": "r²SCAN linear response, with a classical Monte Carlo", "program": "The DFT code and UppASD 6.0.2"}, "notes": ["These values belong to the calculated collinear order, which may well not be the real one, and another order would have others.", "The spins are turned slightly, with all the electrons free to relax, and the energy is mapped on E = −Σ J e·e over pairs of unit vectors, so a positive J favours parallel spins.", "The Curie–Weiss temperature is much rougher than an ordering temperature, and can have the wrong sign where couplings compete.", "A coupling's neighbours are the number of such pairs that an atom of its first site has, on average.", "An element's sites are numbered as they come in the structure.", "The values leave out spin–orbit coupling.", "The remaining notes are on the crystal's structure and ground state.", "r²SCAN can give a metal moments that are too large, or that the real one lacks, and can choose the wrong order."], "caution": "Some of these results are doubtful; see the notes after them.", "values": {"curie_temperature_K": 95, "mean_field_temperature_K": 130, "curie_weiss_temperature_K": 130, "model_keeps_the_order": true, "magnon_bandwidth_meV": 736, "spin_wave_stiffness_meV_Å2": 747, "exchange_stiffness_pJ_per_m": 1.6, "mean_spins_with_what_they_induce_μB": {"O1": 0.17, "O2": 0.16}, "chief_couplings": [{"pair": "O1–O2", "distance_Å": 2.9, "neighbours": 2, "J_meV": 5.98}, {"pair": "O1–O2", "distance_Å": 3.08, "neighbours": 2, "J_meV": 2.24}, {"pair": "O1–O2", "distance_Å": 3.59, "neighbours": 4, "J_meV": 1.22}, {"pair": "O1–O2", "distance_Å": 4.73, "neighbours": 2, "J_meV": 3.05}, {"pair": "O2–O2", "distance_Å": 2.9, "neighbours": 1, "J_meV": 5.43}, {"pair": "O2–O2", "distance_Å": 3.08, "neighbours": 1, "J_meV": 1.98}, {"pair": "O2–O2", "distance_Å": 3.29, "neighbours": 1, "J_meV": 3.26}, {"pair": "O2–O2", "distance_Å": 4.73, "neighbours": 1, "J_meV": 3.16}, {"pair": "O2–O2", "distance_Å": 5.36, "neighbours": 2, "J_meV": 0.92}, {"pair": "O1–O1", "distance_Å": 3.3, "neighbours": 1, "J_meV": 3.53}]}, "structure": {"cell": {"a": 5.916, "b": 10.241, "c": 6.426, "beta": 107.88}, "sites": [["K", "2a", 0, 0, 0], ["K", "4g", 0, 0.3298, 0], ["Ca", "4h", 0, 0.1666, 0.5], ["Hf", "2d", 0, 0.5, 0.5], ["O", "4i", 0.2623, 0, 0.688], ["O", "8j", 0.213, 0.3496, 0.6875]], "relaxed_in": "r²SCAN", "starting_structure": "a calculated one from the Alexandria database"}, "ground_state": {"method": "r²SCAN", "program": "dft", "energy_above_hull_meV_per_atom": 46, "magnetic_order": "ferromagnetic", "kind_of_order_is_decided_in_this_method": false}, "notes_on_the_results": {"notes": ["No d or f shell in it has a moment of over 0.25 μB, so the model takes the atoms with the largest moments for its spins. Such moments needn't act as rigid spins, so its temperatures may be far off.", "An oxide or a halide without a gap is often a false metal, whose couplings can be far from the real crystal's.", "In this calculation it is a metal.", "All of one atom's couplings add up to: O1 +33.9, O2 +33.4 meV. The model fades them out between 12 and 24 Å, and each sum is of the faded ones, though the chief couplings are given whole.", "In the model this order is stable against every small turn, so no spiral, canting or other order lies lower.", "Moments this small change their size as they turn, which the model leaves out, so the temperatures may be wrong by a factor of two or more.", "The magnons are from linear spin-wave theory without anisotropy. Their stiffness is the geometric mean of three principal values that run from 460 to 970 meV Å². The higher magnons would be broadened by the electrons' spin flips. The model holds these small moments at a fixed size, so its magnons may be far off.", "The response is on a k-mesh of 504 points, with a smearing of 0.1 eV.", "A metal's distant couplings converge slowly. In our test on 142 metals of up to 16 atoms, by the force theorem, a k-mesh 1.5 times as fine, with the couplings faded out by 36 Å, changed the mean-field temperature by a median 1%. It changed those stiffnesses and magnon speeds that we would give as values by a median 3%, and one in ten by over 14%, and it reversed the order's stability against small turns in 9 of the metals.", "The remaining notes are on the crystal's structure and ground state.", "The magnetic order is undecided, since the lowest states are too close to rank with confidence.", "The ground state's Fermi level lies about 0.1 eV below a gap of about 4.9 eV, with 1 hole between them for every 12 atoms. The crystal's carriers and moments are those of holes in its anions' p bands. A functional without exact exchange spreads such holes too far, and so can a hybrid on the same symmetric structure. A real crystal would probably trap them, on single anions or in bonds between two, and not be a magnetic metal."]}, "run_times": {"this_property": ["r²SCAN single point (12 atoms, 100 k-points, spin-polarised, light settings): 31 s on 4 vCPUs (Intel Xeon).", "r²SCAN single point with exchange couplings (12 atoms, 504 k-points, spin-polarised): 7.8 min on 16 vCPUs (Intel Xeon).", "UppASD, classical Heisenberg Monte Carlo temperature scan with the model's ground state and spin waves (6 spins and 5,637 couplings per cell, supercells of some thousands of spins): 8.9 min on 2 vCPUs (Intel Xeon).", "Together these used 2.4 vCPU-hours."]}}